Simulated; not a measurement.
{"formula": "BaPbBr4", "space_group": "P4/mmm", "property": "band gap", "method": {"name": "HSE06, without phonons or spin–orbit coupling, but for the values that name the coupling", "program": "dft", "known_error": "In our tests on ten halides of Tl or Pb, HSE06 without spin–orbit coupling missed the measured gap by 0.3 eV on average, either way."}, "notes": ["The change that spin–orbit coupling makes to the gap is from HSE06 made self-consistent with it.", "In our tests on five halides of Tl or Pb, HSE06's gap with the coupling was 0.4 to 1.0 eV narrower than the measured one."], "values": {"band_gap_eV": 3.52, "gap_type": "indirect", "valence_top_at": "M", "conduction_bottom_at": "Z", "least_direct_gap_eV": 3.75, "least_direct_gap_at": "Z", "band_gap_with_spin_orbit_eV": 3.1, "least_direct_gap_with_spin_orbit_eV": 3.16}, "structure": {"cell": {"a": 5.284, "c": 7.518}, "sites": [["Ba", "1a", 0, 0, 0], ["Pb", "1d", 0.5, 0.5, 0.5], ["Br", "4i", 0, 0.5, 0.2606]], "relaxed_in": "r²SCAN+rVV10", "starting_structure": "a calculated one from the Alexandria database"}, "ground_state": {"method": "r²SCAN+rVV10", "program": "dft", "energy_above_hull_meV_per_atom": 44, "band_gap_eV": 2.97, "band_gap_with_spin_orbit_eV": 2.56, "magnetic_order": "none"}, "run_times": {"this_property": ["HSE06 single point with band energies (6 atoms, 75 k-points, bands at 6 k-points): 7 s on 16 vCPUs (Intel Xeon).", "HSE06 single point (6 atoms, 32 k-points): 8 s on 16 vCPUs (Intel Xeon).", "HSE06+SOC single point (6 atoms, 32 k-points): 19 s on 16 vCPUs (AMD EPYC).", "Together these used 9.1 vCPU-minutes."]}}